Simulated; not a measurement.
{"formula": "HoN", "space_group": "Fm-3m", "property": "relaxed structure and ground state", "method": {"name": "LDA", "program": "our DFT code", "in_general": "The crystal is relaxed with density functional theory in our DFT code, a plane-wave PAW code, using LDA, the local density approximation, with spin. DFT starts from a learned potential's guess (PET-MAD or PET-OMat) where that lies near the starting structure, and from the starting structure too where the guess goes far. A few collinear magnetic orders are tried wherever a moment survives, and the relaxation keeps the starting symmetry unless such an order lowers it. All this is at 0 K, for perfectly ordered crystals, without zero-point energy, spin–orbit coupling, a Hubbard U or long-range dispersion forces.", "caveats": ["Holding 4f in the core can leave false steps in formation energy against La and Lu, which keep it in the valence. We haven't measured them in LDA. A frozen 4f shell overstates the lanthanides' contraction. In our r²SCAN tests against measured cells, insulators' volumes were typically 2% too large with Pr or Nd and 1 to 2% too small with Dy to Tm, against 0.5% too large with Y, La or Lu.", "Its PAW files were made for PBE, and in tests two programs' LDA formation energies typically differed by 0.01 eV per atom, and by 0.02 in oxides.", "Our PAW files hold the 4f electrons of Ho in the core, as those of a trivalent ion, so its 4f moments and levels are left out unless a method treats that shell by name."]}, "notes": ["Ho is calculated as trivalent, with its 4f electrons held in the core, so their moment and levels are left out. Its PAW file is pslibrary's, regenerated by Quantum ESPRESSO 7.5's atomic code with an added f projector that was set by agreement with VASP.", "Holding 4f in the core can leave false steps in formation energy against La and Lu, which keep it in the valence. We haven't measured them in LDA. A frozen 4f shell overstates the lanthanides' contraction. In our r²SCAN tests against measured cells, insulators' volumes were typically 2% too large with Pr or Nd and 1 to 2% too small with Dy to Tm, against 0.5% too large with Y, La or Lu."], "structure": {"cell": {"a": 4.778}, "sites": [["Ho", "4a", 0, 0, 0], ["N", "4b", 0.5, 0.5, 0.5]], "relaxed_in": "LDA", "starting_structure": "a measured one from the Crystallography Open Database", "before_relaxation": {"space_group": "Fm-3m", "cell": {"a": 4.87}, "sites": [["Ho", "4a", 0, 0, 0], ["N", "4b", 0.5, 0.5, 0.5]]}}, "values": {"volume_Å3_per_atom": 13.64, "density_g_per_cm3": 10.89, "formation_energy_eV_per_atom": -2.091, "band_gap_eV": 0.0, "magnetic_order_without_4f_moments": "none"}, "measured": ["Measured at an unlisted temperature: a = 4.870 Å (Child et al., Physical Review 131, 922, 1963; COD 1537714). The relaxed volume is 5.6% smaller."], "notes_on_the_results": {"notes": ["Relaxed HoN: space group Fm-3m, 2 atoms in the primitive cell, 13.64 Å³ per atom, 10.89 g/cm³", "Neighbours: Ho has 6 N at 2.39 Å and 12 Ho at 3.38 Å [HoN₆ octahedron]. N has 6 Ho at 2.39 Å.", "Formation energy: −2.091 eV per atom, from hcp Ho (space group P6_3/mmc) and N₂ molecules.", "Magnetism: no moments. No lower state came from starting with parallel spins. Ho's 4f moment is left out, since its 4f electrons are held in the core.", "Band gap (LDA): none, as the valence and conduction bands overlap, by at least 0.17 eV. The density of states at the Fermi level, averaged over about 0.1 eV, is 0.03 per eV per atom."]}, "run_times": {"this_calculation": ["Our DFT code, LDA single point, 4 runs (2 atoms): from 1 s (7×7×7 k-mesh, spin-polarised) to 1 s (2,000 k-points, spin-polarised, light settings) on 4 vCPUs (AMD EPYC), summing to 4 s.", "Our DFT code, LDA relaxation, 2 runs (2 atoms): 3 s (15×15×15 k-mesh, 5 steps) and 4 s (20×20×20 k-mesh, 4 steps) on 4 vCPUs (AMD EPYC).", "Our DFT code, LDA single point with band energies, 3 runs (2 atoms, 12×12×12 k-mesh): from 1 s (bands at 232 k-points) to 2 s (bands at 756 k-points) on 4 vCPUs (AMD EPYC), summing to 4 s.", "Together these used 60 vCPU-seconds."]}}